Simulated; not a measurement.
{"formula": "CdSiAs2", "space_group": "I-42d", "property": "relaxed structure and ground state", "method": {"name": "PBE+D3", "program": "dft", "in_general": "The crystal is relaxed with density functional theory in a plane-wave PAW code, using PBE+D3, with spin. That is PBE, a GGA functional, with the D3(BJ) correction for dispersion forces. DFT starts from a learned potential's guess (PET-MAD or PET-OMat) where that lies near the starting structure, and from the starting structure too where the guess goes far. A few collinear magnetic orders are tried wherever a moment survives, and the relaxation keeps the starting symmetry unless such an order lowers it. All this is at 0 K, for perfectly ordered crystals, without zero-point energy, spin–orbit coupling or a Hubbard U."}, "structure": {"cell": {"a": 5.9, "c": 10.91}, "sites": [["Cd", "4a", 0, 0, 0], ["Si", "4b", 0, 0, 0.5], ["As", "8d", 0.289, 0.25, 0.125]], "relaxed_in": "PBE+D3", "starting_structure": "a calculated one from the Materials Project", "before_relaxation": {"space_group": "I-42d", "cell": {"a": 5.915, "c": 10.983}, "sites": [["Cd", "4a", 0, 0, 0], ["Si", "4b", 0, 0, 0.5], ["As", "8d", 0.2907, 0.25, 0.125]]}}, "values": {"volume_Å3_per_atom": 23.74, "density_g_per_cm3": 5.08, "formation_energy_eV_per_atom": -0.08, "band_gap_eV": 0.65, "least_direct_gap_eV": 0.65, "magnetic_order": "none"}, "notes_on_the_results": {"notes": ["Relaxed CdSiAs₂: space group I-42d, 8 atoms in the primitive cell, 23.74 Å³ per atom, 5.08 g/cm³", "Neighbours: Cd has 4 As at 2.63 Å [CdAs₄ tetrahedron, angles 106 to 118°]. Si has 4 As at 2.36 Å [SiAs₄ tetrahedron]. As has 2 Si at 2.36 Å (116° apart) and 2 Cd at 2.63 Å.", "Formation energy: −0.080 eV per atom, from hcp Cd (space group P6_3/mmc), Si (space group Fd-3m) and grey As (space group R-3m).", "Magnetism: no moments survive from a start with parallel spins.", "Band gap (PBE+D3): 0.65 eV, direct, at Γ."]}, "run_times": {"this_calculation": ["PBE+D3 single point, 3 runs (8 atoms): from 10 s (75 k-points, spin-polarised) to 14 s (256 k-points) on 4 vCPUs, summing to 34 s.", "PBE+D3 relaxation (8 atoms, 5×5×5 k-mesh, 5 steps): 13 s on 4 vCPUs (AMD EPYC).", "PBE+D3 single point with band energies, 2 runs (8 atoms, 147 k-points): 9 s (bands at 3 k-points) and 20 s (bands at 70 k-points) on 4 vCPUs (Intel Xeon).", "s-dftd3, D3 dispersion energies at several volumes (8 atoms): 1 s on 4 vCPUs (AMD EPYC).", "Together these used 5.1 vCPU-minutes."]}}